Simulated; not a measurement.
{"title": "an adsorbed CuF taking F from the terrace, and leaving as CuF₂, on Cu(100) with 1 F on the cell's terrace", "sort": "a metal adatom's uptake of a ligand, and its desorption", "process": "chemical etching, by neutral molecules or atoms in a vacuum, with no ions, light or solvent", "equation": "*CuF + *F → CuF₂(g)", "notation": "A star marks an atom or group that is bound to the metal, and (g) one molecule in the gas. The adatom is written with every ligand that touches it, whether or not that also touches the terrace.", "surface": "Cu(100), with one Cu adatom as *CuF, and 1 further F on the terrace in each cell (1.0 per nm²). A learned potential relaxed 228 arrangements, and DFT 3 of the lowest that have just those ligands on the adatom, a further F near it and a whole terrace. The lowest that kept those ligands and the terrace in DFT is used, and another form may be lower.", "series": [{"series": "A metal's adatom takes a ligand from the terrace and desorbs (the element that it takes: F; the atoms of that element that it already has: 1; its other ligands, which are O atoms: 0; the atoms of that element on the cell's terrace: 1)", "what_changes": "the metal and its face", "here": "Cu on Cu(100)"}, {"series": "A metal's adatom takes a ligand from the terrace and desorbs (the metal and its face: Cu on Cu(100); the atoms of that element that it already has: 1; its other ligands, which are O atoms: 0; the atoms of that element on the cell's terrace: 1)", "what_changes": "the element that it takes", "here": "F"}, {"series": "A metal's adatom takes a ligand from the terrace and desorbs (the metal and its face: Cu on Cu(100); the element that it takes: F; its other ligands, which are O atoms: 0; the atoms of that element on the cell's terrace: 1)", "what_changes": "the atoms of that element that it already has", "here": 1}, {"series": "A metal's adatom takes a ligand from the terrace and desorbs (the metal and its face: Cu on Cu(100); the element that it takes: F; the atoms of that element that it already has: 1; its other ligands, which are O atoms: 0)", "what_changes": "the atoms of that element on the cell's terrace", "here": 1}], "method": {"slab": "The slab was cut from the bulk crystal, with 4 atomic layers. The lowest 2 are held at the bulk's places. For this record DFT relaxed all but the 32 held atoms of the slab's 67 (Cu₆₅F₂), in a periodic cell of 10.07 by 10.07 Å at 90° (1.01 nm²) that is 20 Å high.", "dft": "Plane-wave PAW DFT, with a cutoff of 570 eV (around which the plane waves fade out), a 4×4 mesh of k-points shifted from Γ by 0.5 and 0.5 of a step, Gaussian smearing of 0.2 eV and a dipole correction. Each gas is one molecule in a box, at the same cutoff. Structures were converged on r²SCAN+rVV10's own forces, to 0.03 eV/Å unless a doubt says otherwise, by our optimiser, in which a learned potential only chooses the next point. Each energy is then a single point with a search for lower electronic states, magnetic ones included. The values in rev-vdW-DF2 and RPBE are such single points on r²SCAN+rVV10's structures, and not those methods' own minima or saddles. RPBE has no dispersion term, so can put a state that dispersion binds, as it does a large adsorbed molecule, far too high.", "search": "Paths were searched with the potential PET-MAD (PET-MAD-S 1.6, learned from r²SCAN without spin), with D3(BJ) added. From 2 choices of reacting atoms it relaxed 109 poses with the bonds half made, tried to climb from 2 of them to saddles, and drove the bonds from 10 other starts, and found 10 paths, repeats included. The choices were of these sorts: with F pulled along the terrace; with F pulled off the terrace. 5 of the lowest paths were then tried in DFT. The record gives the lowest, preferring those without side reactions. Each saddle has a negative curvature in DFT, and was followed down on both sides. A lower path, or another reaction altogether, may exist. Beside those counts, a second search from 20 new starts, with another learned potential, offered DFT two further paths. Lastly, a learned potential tried 251 hops, turns and uptakes, in search of a lower route, with any minima that the terrace's symmetry or an exchange of like atoms relates taken as one. That gave none that DFT confirmed as clearly lower.", "zero_point_terms": "They are harmonic, from the vibrations of 8 atoms at and around the reacting bonds, with all the others held.", "warnings": "The optimiser's points go through the program's interface for dynamics, which can warn of a trajectory's energy whenever the search jumps to an unrelated structure. A real change of electronic state at a given structure shows against its single point, and is then listed as a doubt."}, "known_errors": ["This sort of step hasn't been checked against measurements. In a related check of 14 measured bonds of H, O, Cl and I atoms to metals, r²SCAN+rVV10 overbound by a mean 12% (28% in the four with a halogen), where RPBE erred by 5%.", "In 25 such steps whose site and path were searched again, from other seeds and harder, the barrier moved by a mean 0.09 eV (16%). It fell by 0.1 to 0.2 eV in four, and rose by 0.1 to 0.5 eV in six. ", "Energies are electronic ones, extrapolated to no smearing, with no zero-point, thermal or entropy terms and no spin–orbit coupling. They hold for this slab and coverage, and the slab's size wasn't varied for this case.", "The adatom stands for one that a step edge, an ion or earlier etching has supplied, and the cost of making it isn't included. Real metals often etch through a thicker reacted layer, or as dimers and trimers, which weren't calculated."], "doubts": ["The leaving molecule has an open shell, for which semilocal DFT without spin–orbit coupling is less sure. That bears only on the energies to the gas."], "reacting_bonds": {"mechanism_searched": "The adatom binds one more F, which may also stay bound to the terrace. The path ends at the adsorbed CuF₂, if that has a minimum, and the desorption is then given only as an energy.", "bonds_to_form": ["Cu65–F67"], "bonds_free_to_break_or_stay": ["Cu51–F67", "Cu63–F67"]}, "outcome": "One saddle was found on the path. The step's largest rise is from the path's end to the products apart. The barrier counts from before a move of 2.5 Å to the path's start, whose own saddle wasn't located. At the path's end the new ligand is on 1 terrace atom.", "values": [{"quantity": "barrier", "definition": "The energy of the saddle less that of the surface before the step.", "eV": {"r²SCAN+rVV10": 0.25, "rev-vdW-DF2": 0.21, "RPBE": 0.19}, "agreement": "The slab's 2 methods with dispersion span 0.04 eV, or 16% of r²SCAN+rVV10's value.", "zero_point_term_to_add_eV": {"r²SCAN+rVV10": -0.02}}, {"quantity": "reverse barrier", "definition": "The energy of the saddle less that of the path's end.", "eV": {"r²SCAN+rVV10": 0.37, "rev-vdW-DF2": 0.39, "RPBE": 0.45}, "agreement": "The slab's 2 methods with dispersion span 0.02 eV, or 5% of r²SCAN+rVV10's value.", "zero_point_term_to_add_eV": {"r²SCAN+rVV10": -0.03}}, {"quantity": "largest rise", "definition": "Each method's own largest rise from one state to a later one, between the reactants and the products, among the states that it calculated. In r²SCAN+rVV10 it's from the path's end to the products apart.", "eV": {"r²SCAN+rVV10": 3.46, "rev-vdW-DF2": 3.01, "RPBE": 2.19}, "agreement": "The slab's 2 methods with dispersion span 0.45 eV, or 13% of r²SCAN+rVV10's value.", "zero_point_term_to_add_eV": {"r²SCAN+rVV10": -0.02}}, {"quantity": "reaction energy", "definition": "The energy of the products apart less that of the surface before the step. It's negative where the step releases energy. The surface after was relaxed from this path's end, and may not be in its lowest form.", "eV": {"r²SCAN+rVV10": 3.34, "rev-vdW-DF2": 2.84, "RPBE": 1.93}, "agreement": "The slab's 2 methods with dispersion agree on the sign, and span 0.50 eV, or 15% of r²SCAN+rVV10's value. RPBE, without dispersion, has the same sign as r²SCAN+rVV10.", "zero_point_term_to_add_eV": {"r²SCAN+rVV10": -0.02}}, {"quantity": "reaction energy before anything leaves", "definition": "The energy of the path's end less that of the surface before the step. The path's end may not be the adsorbed product's lowest form.", "eV": {"r²SCAN+rVV10": -0.12, "rev-vdW-DF2": -0.18, "RPBE": -0.26}, "agreement": "The slab's 2 methods with dispersion agree on the sign, and span 0.06 eV, or 50% of r²SCAN+rVV10's value. RPBE, without dispersion, has the same sign as r²SCAN+rVV10.", "zero_point_term_to_add_eV": {"r²SCAN+rVV10": 0.0}}, {"quantity": "desorption energy of what leaves", "definition": "The energy of the products apart less that of the path's end. It includes the surface's relaxation afterwards, and no barrier to it was searched for. The path's end may not be the adsorbed product's lowest form.", "eV": {"r²SCAN+rVV10": 3.46, "rev-vdW-DF2": 3.01, "RPBE": 2.19}, "agreement": "The slab's 2 methods with dispersion agree on the sign, and span 0.45 eV, or 13% of r²SCAN+rVV10's value. RPBE, without dispersion, has the same sign as r²SCAN+rVV10.", "zero_point_term_to_add_eV": {"r²SCAN+rVV10": -0.02}}], "rate_constants": {"about": "log₁₀ of rates in s⁻¹ over one saddle at one site, by harmonic transition-state theory. Each takes its method's energies, and r²SCAN+rVV10's quantum vibrations of the atoms that the zero-point terms cover, with those under 50 cm⁻¹ raised to that. The spread is that of the methods with dispersion. It isn't the whole error, since tunnelling, other paths, anharmonic motion and the other atoms' entropy are left out. None is given where a barrier is too low for the theory, or from a molecule that the method binds by under 3kT. They haven't been checked against measurements, and aren't rates of growth or etching.", "tables": [{"of": "From the surface before the step over the saddle. The products lie above this saddle, so the whole step can be far slower.", "rates": [{"celsius": 25, "log10_per_second": {"r²SCAN+rVV10": 8.8, "rev-vdW-DF2": 9.4, "RPBE": 9.8}, "spread_in_decades": 0.6}, {"celsius": 250, "log10_per_second": {"r²SCAN+rVV10": 10.6, "rev-vdW-DF2": 10.9, "RPBE": 11.1}, "spread_in_decades": 0.3}, {"celsius": 600, "log10_per_second": {"r²SCAN+rVV10": 11.5, "rev-vdW-DF2": 11.7, "RPBE": 11.9}, "spread_in_decades": 0.2}]}, {"of": "Backwards from the path's end over the saddle.", "rates": [{"celsius": 25, "log10_per_second": {"r²SCAN+rVV10": 6.5, "rev-vdW-DF2": 6.2, "RPBE": 5.1}, "spread_in_decades": 0.3}, {"celsius": 250, "log10_per_second": {"r²SCAN+rVV10": 9.1, "rev-vdW-DF2": 8.9, "RPBE": 8.3}, "spread_in_decades": 0.2}, {"celsius": 600, "log10_per_second": {"r²SCAN+rVV10": 10.5, "rev-vdW-DF2": 10.4, "RPBE": 10.0}, "spread_in_decades": 0.1}]}]}, "notes": ["A separate search found no form of the adsorbed product that lies more than 0.05 eV below the path's end in r²SCAN+rVV10.", "rev-vdW-DF2's values are less sure, since the program warned of the leaving gas (fractionally occupied shell)."], "states": {"about": "All of these are r²SCAN+rVV10's, unless a key names another method. An atom's number is its place in the cell, and a bonded neighbour is any atom within about 1.3 times the sum of the covalent radii, which at a saddle can be a mere contact. Energies count from the surface before the step, with any arriving gas far away. An imaginary wavenumber is from DFT's curvature along a direction that the optimiser's model gave, so its size is a lower limit. Atoms' moments are Hirshfeld's. Where a molecule has no bound empty level, its LUMO is a state of its box. A d band's centre is taken from 10 eV below the Fermi level to 5 eV above. The dipole is the whole cell's, and is positive where its positive end is on top.", "in_order": [{"state": "the surface before the step", "is": "a minimum", "energy_eV": 0.0, "lengths_Å": {"Cu65–F67": 4.11, "Cu51–F67": 1.94, "Cu63–F67": 1.95}, "bonded_neighbours_Å": {"Cu51": "F67 1.94, 8 Cu at 2.47 to 2.66", "Cu63": "F67 1.95, 8 Cu at 2.48 to 2.66", "Cu65": "F66 1.88, Cu49 2.34, Cu52 2.39, Cu61 2.40, Cu64 2.44", "F67": "Cu51 1.94, Cu63 1.95"}, "bader_charges_e": {"Cu51": 0.26, "Cu63": 0.27, "Cu65": 0.31, "F67": -0.71}, "work_function_eV": 5.16, "d_band_centres_from_the_fermi_level_eV": {"Cu51": -2.48, "Cu63": -2.45, "Cu65": -2.18}, "dipole_e_Å": -0.29}, {"state": "the path's start", "is": "a minimum", "energy_eV": -0.01, "lengths_Å": {"Cu65–F67": 4.59, "Cu51–F67": 1.94, "Cu63–F67": 4.1}, "other_bonds_since_the_reactants": "Cu55–F67 and Cu61–F66 formed, and Cu64–F66 parted"}, {"state": "the saddle", "is": "a saddle", "energy_eV": 0.25, "lengths_Å": {"Cu65–F67": 2.38, "Cu51–F67": 2.07, "Cu63–F67": 3.12}, "angles_deg": {"Cu51–F67–Cu65": 134, "Cu63–F67–Cu65": 98}, "imaginary_wavenumber_per_cm": 120, "bonded_neighbours_Å": {"Cu51": "F67 2.07, 8 Cu at 2.50 to 2.59", "Cu63": "8 Cu at 2.46 to 2.55", "Cu65": "F66 1.87, Cu52 2.33, Cu64 2.41, Cu49 2.48, Cu61 2.49", "F67": "Cu52 2.01, Cu51 2.07"}, "bader_charges_e": {"Cu51": 0.22, "Cu63": 0.01, "Cu65": 0.5, "F67": -0.73}, "work_function_eV": 5.07, "dipole_e_Å": -0.24, "other_bonds_since_the_reactants": "Cu52–F67 and Cu61–F66 formed, and Cu64–F66 parted"}, {"state": "the path's end", "is": "a minimum", "energy_eV": -0.12, "lengths_Å": {"Cu65–F67": 1.81, "Cu51–F67": 3.31, "Cu63–F67": 4.13}, "bonded_neighbours_Å": {"Cu51": "8 Cu at 2.46 to 2.53", "Cu63": "8 Cu at 2.47 to 2.52", "Cu65": "F67 1.81, F66 1.81, Cu61 2.59, Cu52 2.59, Cu64 2.60, Cu49 2.61", "F67": "Cu65 1.81, Cu52 2.01"}, "bader_charges_e": {"Cu51": 0.01, "Cu63": -0.02, "Cu65": 0.7, "F67": -0.7}, "work_function_eV": 4.99, "dipole_e_Å": -0.2, "other_bonds_since_the_reactants": "Cu52–F67 and Cu61–F66 formed, and Cu64–F66 parted"}, {"state": "the surface after the step", "is": "a minimum", "bonded_neighbours_Å": {"Cu51": "8 Cu at 2.49 to 2.52", "Cu63": "8 Cu at 2.49 to 2.52"}, "bader_charges_e": {"Cu51": -0.02, "Cu63": -0.02}, "work_function_eV": 4.66, "dipole_e_Å": 0.01}, {"state": "the leaving gas", "is": "a molecule of CuF₂", "lengths_Å": {"Cu65–F67": 1.7}, "bonded_neighbours_Å": {"Cu65": "F66 1.70, F67 1.70", "F67": "Cu65 1.70"}, "bader_charges_e": {"Cu65": 1.2, "F67": -0.6}, "moments_muB": {"molecule": -1.0, "Cu65": -0.65, "F66": -0.18, "F67": -0.18}, "homo_lumo_gap_eV": {"r²SCAN+rVV10": 0.78}}]}, "structures": {"about": "Positions in Å of the reacting groups and the atoms that hold them, with the vacuum along +z. The minima and saddles are r²SCAN+rVV10's. The slab is periodic in its plane, so two bonded atoms may be printed a cell apart.", "the path's start": "Cu49 5.08 5.03 11.31; Cu51 4.96 -0.02 11.41; Cu52 5.06 2.52 11.32; Cu55 7.63 0.00 11.41; Cu61 2.43 5.13 11.44; Cu63 2.49 0.01 11.29; Cu64 2.52 2.47 11.31; Cu65 3.81 3.74 12.88; F66 2.53 5.00 13.45; F67 6.30 -0.13 12.82", "the saddle": "Cu49 5.06 5.05 11.32; Cu51 5.02 -0.02 11.44; Cu52 5.14 2.53 11.31; Cu55 7.57 0.00 11.31; Cu61 2.46 5.09 11.46; Cu63 2.47 -0.01 11.29; Cu64 2.48 2.49 11.25; Cu65 3.83 3.60 12.92; F66 2.54 4.83 13.48; F67 4.74 1.40 12.91", "the path's end": "Cu49 5.04 5.04 11.32; Cu51 5.03 -0.05 11.30; Cu52 5.08 2.47 11.40; Cu55 7.56 -0.01 11.30; Cu61 2.47 5.08 11.40; Cu63 2.52 0.01 11.30; Cu64 2.51 2.51 11.32; Cu65 3.77 3.78 13.22; F66 2.50 5.05 13.41; F67 5.05 2.50 13.41"}, "run_times": ["search for an adatom's site with the learned potential PET-MAD and D3(BJ), 2 runs (67 atoms): 550 to 633 s each on 16 vCPUs (AMD EPYC).", "r²SCAN+rVV10 relaxation, with the learned potential PET-MAD choosing the steps, 8 runs (64 to 67 atoms): 134 to 501 s each on 16 vCPUs (AMD EPYC, Intel Xeon).", "r²SCAN+rVV10 single point, with a search for lower electronic states, 11 runs (64 to 67 atoms): 478 to 1,419 s each on 16 vCPUs (AMD EPYC, Intel Xeon).", "r²SCAN+rVV10 relaxations of a molecule in the DFT code, from several shapes and spins (3 atoms): 3,458 s on 8 vCPUs (Intel Xeon).", "search for the step's paths with the learned potential PET-MAD and D3(BJ) (67 atoms): 1,115 s on 16 vCPUs (AMD EPYC).", "starts for a second search with the learned potential PET-MAD and D3(BJ) (67 atoms): 481 s on 8 vCPUs (AMD EPYC).", "searches for saddles and their ends with a learned potential, and not DFT, 6 runs (67 atoms): 9 to 53 s each on one shared H100.", "single points on a second search's paths with the learned potential PET-MAD and D3(BJ) (67 atoms): 60 s on 4 vCPUs (AMD EPYC).", "r²SCAN+rVV10 search for saddles and their ends in the DFT code, with the learned potential PET-MAD choosing the steps (67 atoms): 2,340 s on 16 vCPUs (AMD EPYC).", "r²SCAN+rVV10 relaxation of a molecule in the DFT code, with the learned potential PET-MAD choosing the steps, 2 runs (3 atoms): 98 to 293 s each on 8 vCPUs (AMD EPYC, Intel Xeon).", "r²SCAN+rVV10 single point of a molecule in the DFT code, with a search for lower electronic states, 2 runs (3 atoms): 91 to 192 s each on 8 vCPUs (AMD EPYC).", "rev-vdW-DF2 single point of a molecule in the DFT code, with a search for lower electronic states (3 atoms): 80 s on 8 vCPUs (AMD EPYC).", "RPBE single point of a molecule in the DFT code, with a search for lower electronic states (3 atoms): 63 s on 8 vCPUs (AMD EPYC).", "rev-vdW-DF2 single point, with a search for lower electronic states, 2 runs (67 atoms): 241 to 393 s each on 16 vCPUs (AMD EPYC, Intel Xeon).", "RPBE single point, with a search for lower electronic states, 2 runs (67 atoms): 270 to 424 s each on 16 vCPUs (AMD EPYC).", "rev-vdW-DF2 single points on 3 structures in the DFT code, with a search for lower electronic states (67 atoms): 765 s on 16 vCPUs (AMD EPYC).", "RPBE single points on 3 structures in the DFT code, with a search for lower electronic states (67 atoms): 750 s on 16 vCPUs (AMD EPYC).", "r²SCAN+rVV10 force constants by finite differences in the DFT code, 4 runs (64 to 67 atoms): 1,079 to 2,838 s each on 16 vCPUs (AMD EPYC, Intel Xeon).", "r²SCAN+rVV10 force constants by finite differences in the DFT code (3 atoms): 774 s on 8 vCPUs (AMD EPYC).", "relaxations with a learned potential, and not DFT (67 atoms): 1 s on one shared H100.", "r²SCAN+rVV10 rough relaxation of a proposed saddle across its mode in the DFT code, with the learned potential PET-MAD choosing the steps (67 atoms): 115 s on 16 vCPUs (AMD EPYC)."]}